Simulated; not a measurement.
{"formula": "C34H31NO2", "space_group": "P1", "property": "refractive index and optical absorption", "method": {"name": "r²SCAN+rVV10 by independent particles, moved to HSE06's gap, without excitons, local fields, phonons or spin–orbit coupling", "program": "dft", "known_error": "In our tests on three crystals of molecules or rare-gas atoms the refractive index was 6 to 9% too high, partly because their relaxed cells are denser than the measured ones."}, "notes": ["Local fields, which are strong in a molecule or a molecular ion, would lower the index most along its bonds, and can halve the birefringence, though they hardly changed a carbonate's.", "The onsets rest on HSE06's gap, which is too narrow in such crystals, and leave out excitons, which lower a real edge and so take back much of that error, or reverse it. In our two tests, that gap lay 0.3 and 0.4 eV above the measured edge of absorption.", "Coordinates of k are in the reciprocal axes of the conventional cell.", "The remaining notes are on the crystal's structure and ground state.", "In a crystal of molecules, the gap in r²SCAN+rVV10 was typically 35 to 45% narrower than by G₀W₀ in our tests."], "values": {"refractive_index_at_long_wavelengths": 1.79, "electronic_permittivity": 3.2, "refractive_index_at_589_nm": 1.83, "refractive_index_at_589_nm_by_polarisation": {"at 36° from b": 1.76, "at 42° from c": 1.82, "at 35° from a": 1.92}, "birefringence_at_long_wavelengths": 0.142, "birefringence_at_589_nm": 0.157, "abbe_number": 25, "onset_of_direct_absorption_at_1_per_μm_eV": 4.93, "onset_above_band_gap_eV": 0.02, "onset_of_direct_absorption_at_10_per_μm_eV": 5.19, "direct_absorption_at_589_nm_per_μm": 0, "efficiency_of_an_ideal_solar_cell_0.5_μm_thick_by_direct_absorption_percent": 0.0}, "structure": {"cell": {"a": 5.777, "b": 9.211, "c": 11.716, "alpha": 102.93, "beta": 92.52, "gamma": 99.7}, "sites": [["C", "1a", 0, 0, 0], ["C", "1a", -0.0093, 0.0761, 0.3758], ["C", "1a", -0.0019, 0.7512, 0.6486], ["C", "1a", 0.0433, 0.9813, 0.1127], ["C", "1a", 0.0937, 0.6499, 0.8142], ["C", "1a", 0.107, 0.37, 0.5181], ["C", "1a", 0.1618, 0.7355, 0.7333], ["C", "1a", 0.203, 0.1228, 0.4459], ["C", "1a", 0.2609, 0.2691, 0.5168], ["C", "1a", 0.3812, 0.1037, 0.7499], ["C", "1a", 0.3858, 0.424, 0.2727], ["C", "1a", 0.4442, 0.5777, 0.3254], ["C", "1a", 0.4605, 0.2446, 0.826], ["C", "1a", 0.5268, 0.3598, 0.1902], ["C", "1a", 0.5286, 0.0391, 0.6708], ["C", "1a", 0.588, 0.9084, 0.0067], ["C", "1a", 0.6314, 0.8894, 0.1203], ["C", "1a", 0.6485, 0.6613, 0.2966], ["C", "1a", 0.6876, 0.3227, 0.823], ["C", "1a", 0.6956, 0.5981, 0.7277], ["C", "1a", 0.7268, 0.4503, 0.1648], ["C", "1a", 0.7213, 0.8281, 0.3537], ["C", "1a", 0.7579, 0.1145, 0.6698], ["C", "1a", 0.7715, 0.963, 0.9461], ["C", "1a", 0.7637, 0.6814, 0.6459], ["C", "1a", 0.7742, 0.4827, 0.897], ["C", "1a", 0.8366, 0.255, 0.7458], ["C", "1a", 0.8375, 0.1787, 0.377], ["C", "1a", 0.8603, 0.9252, 0.1741], ["C", "1a", 0.8598, 0.5814, 0.8128], ["C", "1a", 0.8858, 0.3864, 0.0768], ["C", "1a", 0.895, 0.3245, 0.4477], ["C", "1a", 0.9231, 0.9151, 0.2999], ["C", "1a", 0.967, 0.4849, 0.9921], ["H", "1a", 0.043, 0.3711, 0.125], ["H", "1a", 0.0291, 0.6023, 0.0412], ["H", "1a", 0.0528, 0.8159, 0.5843], ["H", "1a", 0.0602, 0.7386, 0.2593], ["H", "1a", 0.1182, 0.4467, 0.9502], ["H", "1a", 0.1446, 0.0446, 0.9542], ["H", "1a", 0.1503, 0.4837, 0.5736], ["H", "1a", 0.2209, 0.0106, 0.1552], ["H", "1a", 0.2267, 0.6358, 0.8769], ["H", "1a", 0.2024, 0.0457, 0.7515], ["H", "1a", 0.2305, 0.3556, 0.2951], ["H", "1a", 0.3227, 0.0442, 0.4453], ["H", "1a", 0.345, 0.7884, 0.7366], ["H", "1a", 0.3334, 0.6325, 0.3873], ["H", "1a", 0.345, 0.2955, 0.8868], ["H", "1a", 0.427, 0.3027, 0.5709], ["H", "1a", 0.4091, 0.8799, 0.966], ["H", "1a", 0.4652, 0.931, 0.6094], ["H", "1a", 0.4835, 0.2411, 0.1448], ["H", "1a", 0.4846, 0.8475, 0.1661], ["H", "1a", 0.5133, 0.5438, 0.7259], ["H", "1a", 0.5656, 0.8814, 0.3553], ["H", "1a", 0.6296, 0.6351, 0.9981], ["H", "1a", 0.634, 0.6903, 0.5791], ["H", "1a", 0.6725, 0.1447, 0.3219], ["H", "1a", 0.737, 0.9776, 0.858], ["H", "1a", 0.782, 0.8404, 0.4459], ["H", "1a", 0.7993, 0.2732, 0.0284], ["H", "1a", 0.7742, 0.4029, 0.4477], ["H", "1a", 0.8751, 0.0666, 0.6082], ["H", "1a", 1.0134, 0.3148, 0.7416], ["O", "1a", 0.1236, 0.8434, 0.3026], ["O", "1a", 0.575, 0.5333, 0.9508], ["N", "1a", 0.7878, 0.5971, 0.2197]], "relaxed_in": "r²SCAN+rVV10", "starting_structure": "a measured one from the Crystallography Open Database"}, "ground_state": {"method": "r²SCAN+rVV10", "program": "dft", "energy_above_hull_meV_per_atom": 160, "magnetic_order": "none"}, "notes_on_the_results": {"notes": ["Every transition is moved up by 0.80 eV, which makes the least direct gap 4.93 eV, as in HSE06. The band gap in HSE06 is 4.91 eV, and without phonons nothing is absorbed between the two.", "The transition across r²SCAN+rVV10's least direct gap, at the zone-boundary point k = (0.5, 0, −0.5), is weak: its Kane energy 2|p|²/m is 0.49 eV, as a mean over polarisations. The first transition at that point whose mean Kane energy is 1 eV or more lies 0.43 eV higher.", "The polarisations' onsets lie close together: their spread, from where one reaches 1 per μm to where all do, is 0.04 eV.", "Up to 12 eV, the mean ε₂, smoothed by 0.1 eV, has a peak of 6.3 at 6.1 eV."]}, "run_times": {"this_property": ["HSE06 single point with band energies (68 atoms, 12 k-points, bands at 5 k-points): 68 s on 32 vCPUs (Intel Xeon).", "r²SCAN+rVV10 single point with independent-particle optics (68 atoms, 30 k-points, 245 bands, k·p interpolation between the k-points): 54 s on 16 vCPUs (AMD EPYC).", "r²SCAN+rVV10 single point with independent-particle optics (68 atoms, 30 k-points, 1 k-point for the optics, 99 empty bands): 47 s on 16 vCPUs (AMD EPYC).", "Together these used 63 vCPU-minutes."]}}